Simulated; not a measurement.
{"material": "YCu₂ on SiGe(001)", "family": "metallic compounds on silicon and germanium", "design": {"semiconductor": "SiGe", "face": "(001)", "contact": "YCu2"}, "name": "YCu₂ on SiGe(001)", "semiconductor": "SiGe", "semiconductor_face": "(001)", "contact": "YCu2", "contact_structure": "relaxed from COD 2310298", "contact_space_group": "Imma", "spin": "none, so any magnetic order is left out", "terminating_element": null, "segregated_element": null, "method": "Periodic cells of alternating semiconductor and contact, each with two interfaces and its own orientation of the contact, which takes the strain. The learned potential PET-MAD chose each cell's endings and arrangement. Our DFT code then relaxed all but the semiconductor's middle in r²SCAN (PAW, 480 eV). A barrier joins r²SCAN's Fermi level to the bulk's HSE06 band edges through the electrostatic potential in that middle, with spin–orbit coupling in the valence edge. It and the interface energy are means of the cell's two interfaces. The interface energy is against the bulk semiconductor and the strained contact, whose strain energy is the learned potential's, at the chemical potentials given, which are in the middle of any range that is left free, and against the pure element for any added atoms. That with no reservoir has each cell at the potentials that favour it least, of those that the two crystals allow. A relaxation has settled once its forces are under 0.12 eV/Å and the next step promises under 0.03 eV, or once they are under 0.35 eV/Å and two steps have gained under 0.03 eV.", "check_against_measurements": {"summary": "This method failed its comparison with measurements on such contacts. Against published barriers of 12 compound contacts on Si and Ge, half of them sputtered nitrides and most with one reading, it was 0.30 eV off (root mean square). The difference between two contacts was 0.36 eV off, which is worse than the 0.26 eV of predicting none, and had the right sign in only 7 of 18 pairs that differ by 0.2 eV or more. Three of the nitrides, including the worst miss, had an amorphous layer at the interface, which the calculation lacks, but it fails without them too. SiGe and interface energies are unchecked. So these values are this method's, and aren't known to be a real contact's.", "properties": {}}, "notes": ["every interface is clean and at 0 K; the search lets the outer 3 to 4 Å of each crystal mix, which for a reactive metal can take up most or all of the contact, as that may be only 11 Å thick", "the search is short and can miss the lowest arrangement, and the barriers have no image lowering or band bending", "the k-mesh is shifted to leave out the zone's centre, so states at a band's very edge aren't sampled; a negative barrier means that the Fermi level lies in the band, and its size is rough", "VASP supplied the band edges' small steps from the k-mesh to the true extrema, and the spin–orbit shift", "SiGe is an ordered crystal, which stands for the alloy with equal parts"], "caution": "Some of these results are doubtful; see the notes after them.", "electron_barrier_eV": 0.08, "hole_barrier_eV": 0.95, "hse06_band_gap_eV": 1.03, "interface_energy_J_per_m2": -0.87, "interface_energy_with_no_reservoir_J_per_m2": -0.58, "values_are": "means over the cells", "cells_without_a_result": 0, "barrier_standard_error_eV": 0.14, "barrier_standard_error_is": "from the 0.14 eV by which such a contact's cells usually scatter", "chemical_potentials_against_the_elements_eV": {"Si": 0.01, "Ge": 0.01, "Y": -0.39, "Cu": -0.19}, "cells": [{"contact_face": "(011)", "contact_strains_percent": [2.6, -6.1], "area_angstrom2": 61.5, "formula": "Cu27Ge40Si37Y19", "electron_barrier_eV": 0.08, "hole_barrier_eV": 0.95, "interface_energy_J_per_m2": -0.87, "k_mesh": [6, 2, 1], "largest_force_eV_per_angstrom": 0.083, "relaxation_settled": true, "thickest_mixed_layer_angstrom": 4.3, "contact_atoms": 46, "contact_atoms_over_3.6_angstrom_from_the_semiconductors": 14, "structure_from_the_learned_potential": {"lattice_angstrom": [[3.921, 3.921, 0.0], [-7.841, 7.841, 0.0], [2.243, -4.362, 39.741]], "species": ["Cu", "Cu", "Ge", "Cu", "Y", "Cu", "Y", "Cu", "Si", "Ge", "Cu", "Ge", "Ge", "Cu", "Y", "Y", "Y", "Y", "Si", "Si", "Si", "Si", "Ge", "Ge", "Ge", "Ge", "Si", "Si", "Si", "Si", "Ge", "Ge", "Ge", "Ge", "Si", "Si", "Si", "Si", "Ge", "Ge", "Ge", "Ge", "Si", "Si", "Si", "Si", "Ge", "Ge", "Ge", "Ge", "Si", "Si", "Si", "Si", "Ge", "Ge", "Ge", "Ge", "Si", "Si", "Si", "Si", "Ge", "Ge", "Ge", "Ge", "Si", "Si", "Si", "Si", "Ge", "Ge", "Ge", "Ge", "Si", "Si", "Si", "Si", "Ge", "Ge", "Ge", "Ge", "Si", "Si", "Si", "Si", "Y", "Y", "Y", "Y", "Ge", "Cu", "Cu", "Ge", "Ge", "Ge", "Cu", "Cu", "Y", "Y", "Y", "Cu", "Cu", "Cu", "Cu", "Cu", "Cu", "Cu", "Cu", "Cu", "Cu", "Y", "Y", "Y", "Y", "Y", "Y", "Cu", "Cu", "Cu", "Cu", "Cu", "Cu"], "cartesian_positions_angstrom": [[-0.83, 5.826, -17.565], [-4.482, 7.049, -17.382], [2.938, 4.522, -17.281], [-5.388, 9.884, -16.915], [-2.101, 3.424, -16.494], [0.84, 4.24, -16.341], [-1.941, 8.545, -16.486], [-3.148, 6.016, -15.58], [-5.872, 7.755, -15.627], [0.342, 1.907, -15.568], [-0.574, 5.906, -15.255], [-3.904, 4.048, -14.235], [-3.777, 8.052, -14.237], [-0.141, 3.802, -14.155], [1.851, 5.791, -13.113], [-5.911, 9.738, -13.082], [-5.816, 6.039, -13.052], [-1.978, 5.926, -12.893], [3.873, 3.918, -12.035], [-0.057, 3.836, -11.9], [-0.005, 7.859, -11.798], [-3.887, 7.932, -11.795], [-0.011, 1.885, -10.455], [0.02, 5.811, -10.426], [-3.921, 9.93, -10.416], [-3.923, 5.92, -10.38], [1.947, 1.959, -9.042], [1.976, 5.863, -9.034], [-1.94, 5.882, -9.03], [-1.975, 9.826, -9.015], [-1.958, 3.911, -7.644], [1.948, 3.91, -7.635], [-1.953, 7.848, -7.637], [-5.875, 7.856, -7.624], [3.915, 3.921, -6.244], [-0.005, 3.921, -6.24], [-3.916, 3.923, -6.244], [-3.915, 7.844, -6.24], [0.0, 1.96, -4.852], [0.0, 5.881, -4.852], [-3.921, 5.881, -4.852], [-3.921, 9.802, -4.852], [-1.96, 9.802, -3.465], [1.96, 1.96, -3.465], [-1.96, 1.96, -3.465], [-1.96, 5.881, -3.465], [-5.881, 7.841, -2.079], [1.96, 3.921, -2.079], [-1.96, 3.921, -2.079], [-1.96, 7.841, -2.079], [-3.921, 3.921, -0.693], [-3.921, 7.841, -0.693], [3.921, 3.921, -0.693], [0.0, 3.921, -0.693], [-3.921, 5.881, 0.693], [-3.921, 9.802, 0.693], [0.0, 1.96, 0.693], [0.0, 5.881, 0.693], [-1.96, 1.96, 2.079], [-1.96, 5.881, 2.079], [-5.881, 5.881, 2.079], [1.96, 1.96, 2.079], [-1.96, 3.921, 3.465], [-1.96, 7.841, 3.465], [-5.881, 7.841, 3.465], [1.96, 3.921, 3.465], [3.921, 3.921, 4.852], [0.0, 3.921, 4.852], [0.0, 7.841, 4.852], [-3.921, 7.841, 4.852], [-0.006, 1.955, 6.244], [-0.016, 5.881, 6.249], [-3.91, 5.876, 6.247], [-3.909, 9.807, 6.24], [1.965, 1.956, 7.619], [-1.947, 9.802, 7.634], [-1.976, 1.954, 7.634], [-1.967, 5.868, 7.668], [-5.799, 7.852, 9.02], [1.897, 3.911, 9.011], [-1.959, 7.858, 9.031], [-1.981, 3.881, 9.05], [0.008, 0.081, 10.329], [-3.885, 7.94, 10.534], [-0.034, 7.852, 10.514], [-0.023, 3.869, 10.562], [2.026, 2.068, 11.686], [-1.966, 5.838, 11.513], [-1.89, 9.913, 11.722], [-2.044, 1.924, 11.753], [-7.722, 7.974, 12.674], [-3.733, 7.942, 12.834], [-0.248, 7.727, 12.828], [-0.099, 3.832, 13.164], [-3.53, 5.809, 13.956], [-4.251, 9.816, 14.286], [2.162, 4.072, 14.237], [-0.99, 5.832, 14.239], [0.737, 1.596, 15.07], [-2.424, 3.279, 15.207], [-1.976, 8.247, 15.284], [-5.04, 7.388, 14.988], [0.324, 4.514, 15.864], [-3.205, 10.786, 16.234], [-3.455, 5.942, 16.359], [-4.456, 8.744, 16.999], [-0.292, 7.803, 17.554], [-0.43, 2.62, 17.328], [-6.72, 8.69, 18.021], [-2.693, 7.551, 18.222], [1.29, 6.235, 18.235], [2.325, 3.646, 17.802], [-5.388, 6.25, 18.392], [-1.432, 5.109, 18.185], [-4.43, 8.926, 20.218], [-0.387, 7.533, 20.663], [-0.422, 2.234, 20.206], [-3.155, 11.516, 20.344], [-3.158, 6.377, 20.422], [0.709, 5.02, 20.28], [2.31, 3.523, 21.055], [-5.41, 6.192, 21.482], [-1.563, 4.723, 21.117]]}, "structure_relaxed_in_r2scan": {"lattice_angstrom": [[3.921, 3.921, 0.0], [-7.841, 7.841, 0.0], [2.245, -4.313, 39.735]], "species": ["Cu", "Cu", "Ge", "Cu", "Y", "Cu", "Y", "Cu", "Si", "Ge", "Cu", "Ge", "Ge", "Cu", "Y", "Y", "Y", "Y", "Si", "Si", "Si", "Si", "Ge", "Ge", "Ge", "Ge", "Si", "Si", "Si", "Si", "Ge", "Ge", "Ge", "Ge", "Si", "Si", "Si", "Si", "Ge", "Ge", "Ge", "Ge", "Si", "Si", "Si", "Si", "Ge", "Ge", "Ge", "Ge", "Si", "Si", "Si", "Si", "Ge", "Ge", "Ge", "Ge", "Si", "Si", "Si", "Si", "Ge", "Ge", "Ge", "Ge", "Si", "Si", "Si", "Si", "Ge", "Ge", "Ge", "Ge", "Si", "Si", "Si", "Si", "Ge", "Ge", "Ge", "Ge", "Si", "Si", "Si", "Si", "Y", "Y", "Y", "Y", "Ge", "Cu", "Cu", "Ge", "Ge", "Ge", "Cu", "Cu", "Y", "Y", "Y", "Cu", "Cu", "Cu", "Cu", "Cu", "Cu", "Cu", "Cu", "Cu", "Cu", "Y", "Y", "Y", "Y", "Y", "Y", "Cu", "Cu", "Cu", "Cu", "Cu", "Cu"], "cartesian_positions_angstrom": [[-0.859, 5.804, -17.523], [-4.541, 7.082, -17.364], [2.97, 4.428, -17.202], [-5.394, 9.84, -16.89], [-2.099, 3.392, -16.445], [0.841, 4.264, -16.324], [-1.958, 8.549, -16.464], [-3.145, 6.032, -15.582], [-5.881, 7.746, -15.563], [0.362, 1.92, -15.611], [-0.543, 5.916, -15.219], [-3.904, 4.096, -14.209], [-3.756, 8.071, -14.208], [-0.186, 3.767, -14.137], [1.837, 5.772, -13.147], [-5.907, 9.729, -13.12], [-5.814, 6.047, -13.008], [-1.963, 5.957, -12.87], [3.863, 3.928, -11.975], [-0.068, 3.818, -11.891], [0.031, 7.864, -11.807], [-3.9, 7.954, -11.805], [0.006, 1.9, -10.422], [0.024, 5.803, -10.44], [-3.936, 9.918, -10.393], [-3.919, 5.929, -10.398], [1.952, 1.964, -9.003], [1.973, 5.86, -9.026], [-1.936, 5.882, -9.034], [-1.965, 9.833, -9.015], [-1.962, 3.913, -7.648], [1.946, 3.919, -7.617], [-1.95, 7.85, -7.65], [-5.865, 7.854, -7.615], [3.921, 3.921, -6.24], [-0.011, 3.921, -6.238], [-3.918, 3.923, -6.247], [-3.905, 7.841, -6.24], [0.0, 1.96, -4.852], [0.0, 5.881, -4.852], [-3.921, 5.881, -4.852], [-3.921, 9.802, -4.852], [-1.96, 9.802, -3.465], [1.96, 1.96, -3.465], [-1.96, 1.96, -3.465], [-1.96, 5.881, -3.465], [-5.881, 7.841, -2.079], [1.96, 3.921, -2.079], [-1.96, 3.921, -2.079], [-1.96, 7.841, -2.079], [-3.921, 3.921, -0.693], [-3.921, 7.841, -0.693], [3.921, 3.921, -0.693], [0.0, 3.921, -0.693], [-3.921, 5.881, 0.693], [-3.921, 9.802, 0.693], [0.0, 1.96, 0.693], [0.0, 5.881, 0.693], [-1.96, 1.96, 2.079], [-1.96, 5.881, 2.079], [-5.881, 5.881, 2.079], [1.96, 1.96, 2.079], [-1.96, 3.921, 3.465], [-1.96, 7.841, 3.465], [-5.881, 7.841, 3.465], [1.96, 3.921, 3.465], [3.921, 3.921, 4.852], [0.0, 3.921, 4.852], [0.0, 7.841, 4.852], [-3.921, 7.841, 4.852], [-0.008, 1.958, 6.247], [-0.005, 5.882, 6.245], [-3.914, 5.877, 6.231], [-3.91, 9.805, 6.24], [1.966, 1.964, 7.615], [-1.941, 9.795, 7.62], [-1.97, 1.969, 7.644], [-1.969, 5.872, 7.624], [-5.805, 7.846, 9.002], [1.9, 3.923, 9.016], [-1.948, 7.833, 9.008], [-1.989, 3.913, 9.053], [0.019, 0.073, 10.345], [-3.869, 7.923, 10.499], [-0.044, 7.814, 10.503], [-0.019, 3.871, 10.554], [2.04, 2.064, 11.635], [-1.989, 5.81, 11.55], [-1.878, 9.924, 11.691], [-2.017, 1.946, 11.782], [-7.706, 7.984, 12.687], [-3.624, 7.922, 12.793], [-0.311, 7.736, 12.798], [-0.066, 3.852, 13.16], [-3.574, 5.786, 13.946], [-4.264, 9.784, 14.205], [2.182, 4.069, 14.233], [-0.992, 5.83, 14.281], [0.767, 1.644, 15.067], [-2.422, 3.282, 15.188], [-1.983, 8.259, 15.271], [-5.03, 7.394, 14.977], [0.34, 4.501, 15.881], [-3.249, 10.79, 16.182], [-3.457, 5.948, 16.336], [-4.457, 8.74, 17.016], [-0.283, 7.801, 17.525], [-0.456, 2.61, 17.326], [-6.743, 8.683, 18.029], [-2.701, 7.56, 18.23], [1.279, 6.232, 18.251], [2.32, 3.639, 17.832], [-5.387, 6.268, 18.365], [-1.442, 5.118, 18.165], [-4.429, 8.937, 20.265], [-0.43, 7.553, 20.617], [-0.443, 2.23, 20.225], [-3.146, 11.532, 20.375], [-3.186, 6.373, 20.428], [0.694, 5.036, 20.299], [2.307, 3.542, 21.088], [-5.424, 6.19, 21.532], [-1.575, 4.738, 21.121]]}}], "notes_on_the_results": {"notes": ["at electron barriers under 0.13 eV the Fermi level is inside r²SCAN's own conduction band, whose electrons may hold the barrier up", "in its cell the two crystals have mixed, so the interface isn't abrupt: the barrier there is that of the mixed layer found, and not of the contact's own crystal and face, and the interface energy includes the heat of that reaction, as far as this thin cell and short search let it go", "the search could add or remove atoms at the chemical potentials given, as if from a reservoir, and the interface energy includes what that gained; had the two crystals been their only source, with pure elements left over, the same cells would give −0.58 J/m², or less if those elements reacted in turn"]}, "run_times": ["structure search with the learned potential PET-MAD, 3 runs (123 to 206 atoms): 433 to 1,180 s each on 16 vCPUs (AMD EPYC).", "r²SCAN relaxation in our DFT code (123 atoms): 88 s on 16 vCPUs (AMD EPYC).", "r²SCAN single point in our DFT code (123 atoms): 719 s on 16 vCPUs (Intel Xeon)."]}